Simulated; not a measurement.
{"formula": "NaTlCaO3", "space_group": "P2_1/m", "property": "Bader charges", "method": {"name": "r²SCAN, with Bader's analysis of the density", "program": "our DFT code", "known_error": "In our tests on over 100 crystals, our DFT code's and VASP's mean charges of an element differed by 0.01 e in the median, and by about 0.3 e at most, in perchlorates, where our DFT code's match a calculation with all the electrons."}, "notes": ["Sites are numbered by element in the order of the structure's list, and are given only where an element's atoms differ by 0.05 e or more.", "A Bader charge is not an oxidation state: in a salt it's usually smaller, and in an alloy it also counts how the atoms share the space.", "Our own script averages the atoms' charges, and gives any maximum of the density on a bond between two like atoms of a non-metal or metalloid to those atoms.", "The values leave out spin–orbit coupling.", "The remaining notes are on the crystal's structure and ground state.", "The gap in r²SCAN is typically 20 to 30% too narrow, by our tests."], "values": {"mean_charges_e": {"Na": 0.87, "Tl": 1.46, "Ca": 1.55, "O": -1.29}, "charges_of_unlike_sites_e": {"O1": -1.27, "O2": -1.26, "O3": -1.34}, "mean_basin_volumes_Å3": {"Na": 8.3, "Tl": 16.3, "Ca": 11.5, "O": 15.3}}, "structure": {"cell": {"a": 5.795, "b": 3.421, "c": 8.281, "beta": 90.42}, "sites": [["Na", "2e", 0.2466, 0.25, 0.0029], ["Tl", "2e", 0.5833, 0.25, 0.6807], ["Ca", "2e", 0.9186, 0.25, 0.3256], ["O", "2e", 0.261, 0.25, 0.5024], ["O", "2e", 0.579, 0.25, 0.1826], ["O", "2e", 0.9132, 0.25, 0.8133]], "relaxed_in": "r²SCAN", "starting_structure": "a calculated one from the Alexandria database"}, "ground_state": {"method": "r²SCAN", "program": "our DFT code", "energy_above_hull_meV_per_atom": 25, "magnetic_order": "none"}, "run_times": {"this_property": ["Our DFT code, r²SCAN single point with Bader charges (12 atoms, 240 k-points): 25 s on 4 vCPUs (Intel Xeon)."]}}